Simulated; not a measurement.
{"formula": "AcInIO6", "space_group": "P312", "property": "electric field gradients and quadrupole couplings", "method": {"name": "r²SCAN", "program": "dft", "known_error": "In our tests on 74 crystals, none a known magnet or with a U, 83 quadrupole couplings lay typically 10% from the measured ones, but small ones can be far off, and in four salts with nearly degenerate d orbitals Fe's Mössbauer splittings were mostly 1.6 to 3 times too large."}, "notes": ["The gradients are for atoms at rest. Vzz is the tensor's principal value of largest size. A coupling is the size of eQVzz/h, for the isotope's tabulated quadrupole moment Q (Stone, IAEA, INDC(NDS)-0833, 2021).", "Spin–orbit coupling is left out, which can move the gradients at and beside In and I. In our tests it moved some heavy elements' by next to nothing, and Bi's in Bi₂Se₃ by over half.", "We haven't compared a gradient at Ac with measurement, so the known error doesn't cover it.", "The gradients are those of the magnetic state, whose order, uneven filling of the orbitals or slight distortion can give a site a gradient or an asymmetry that the structure's symmetry forbids. Where it makes a site's atoms differ, the largest is given. An NQR line leaves out the hyperfine field of that order, which would split it.", "The remaining notes are on the crystal's structure and ground state.", "Without a U, r²SCAN can turn an insulating oxide or halide with moments into a metal.", "r²SCAN can give a metal moments that are too large, or that the real one lacks, and can choose the wrong order."], "caution": "Some of these results are doubtful; see the notes after them.", "values": {"sites": {"In": {"Vzz_1e21_V_per_m2": 5.58, "asymmetry": 0.0, "isotope": "115In", "quadrupole_coupling_size_MHz": 104, "highest_NQR_line_MHz": 17.4}, "Ac": {"Vzz_1e21_V_per_m2": -15.8, "asymmetry": 0.0}, "I": {"Vzz_1e21_V_per_m2": 1.28, "asymmetry": 0.0, "Vzz_axis": "along c", "isotope": "127I", "quadrupole_coupling_size_MHz": 21.2, "highest_NQR_line_MHz": 6.37}, "O": {"Vzz_1e21_V_per_m2": 10.6, "asymmetry": 0.49, "isotope": "17O", "quadrupole_coupling_size_MHz": 6.59, "highest_NQR_line_MHz": 1.89}}}, "structure": {"cell": {"a": 5.509, "c": 5.343}, "sites": [["In", "1a", 0, 0, 0], ["Ac", "1d", "1/3", "2/3", 0.5], ["I", "1e", "2/3", "1/3", 0], ["O", "6l", 0.3554, 0.0464, 0.787]], "relaxed_in": "r²SCAN", "starting_structure": "a calculated one from the Alexandria database"}, "ground_state": {"method": "r²SCAN", "program": "dft", "energy_above_hull_meV_per_atom": 93, "magnetic_order": "ferromagnetic", "kind_of_order_is_decided_in_this_method": false}, "notes_on_the_results": {"notes": ["By Löwdin's projections, I's p orbital along the axis of Vzz holds 0.86 electrons, and the two across it 0.86 each on average. These counts move charge from anions to cations, so they compare only between sites with like neighbours, and to about 0.03 electron. In our tests an imbalance of under 0.2 electron followed the gradient poorly.", "At In, Ac and O, a coarser mesh of k-points may change the gradient by up to a quarter, or by 0.04 × 10²¹ V/m² where it is small.", "The remaining notes are on the crystal's structure and ground state.", "The magnetic order is undecided, since a rougher run with opposed spins, which are slight within the atomic spheres, ended near or below parallel spins and wasn't followed up.", "Spin–orbit coupling takes the ground state's density of states at the Fermi level from 0.07 to 0.00 per eV per atom."]}, "run_times": {"this_property": ["r²SCAN single point with electric field gradients, 2 runs (9 atoms, spin-polarised): 43 s (1,452 k-points) and 2.0 min (15×15×15 k-mesh) on 16 vCPUs (Intel Xeon).", "r²SCAN single point (9 atoms, 9×9×9 k-mesh, spin-polarised): 43 s on 16 vCPUs (Intel Xeon).", "Together these used 55 vCPU-minutes."]}}